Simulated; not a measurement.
{"title": "HF breaking its H–F bond, on bare Ta(110)", "sort": "an etchant's dissociation", "process": "chemical etching, by neutral molecules or atoms in a vacuum, with no ions, light or solvent", "equation": "the surface + HF(g) → F (on 3 Ta) + H (on 3 Ta)", "notation": "A star marks an atom that is bound to the rest of the solid, a dot a dangling bond, and (g) one molecule or atom in the gas.", "surface": "bare Ta(110).", "molecules": ["HF, hydrogen fluoride"], "series": [{"series": "A molecule breaks one of its bonds on a bare surface (the surface: bare Ta(110))", "what_changes": "the etchant", "here": "HF"}, {"series": "A molecule breaks one of its bonds on a bare surface (the etchant: HF)", "what_changes": "the surface and its site", "here": "bare Ta(110)"}], "method": {"slab": "The slab was cut from the bulk crystal, with 4 atomic layers. The lowest 2 are held at the bulk's places. For this record DFT relaxed all but the 32 held atoms of the slab's 64 (Ta₆₄), in a periodic cell of 11.41 by 11.41 Å at 109° (1.23 nm²) that is 22.5 Å high.", "dft": "Plane-wave PAW DFT, with a cutoff of 570 eV (around which the plane waves fade out), a 3×3 mesh of k-points shifted from Γ by 0.5 and 0.5 of a step, Gaussian smearing of 0.2 eV and a dipole correction. Each gas is one molecule in a box, at the same cutoff. Structures were converged on r²SCAN+rVV10's own forces, to 0.03 eV/Å unless a doubt says otherwise, by our optimiser, in which a learned potential only chooses the next point. Each energy is then a single point with a search for lower electronic states, magnetic ones included. The values in rev-vdW-DF2 and RPBE are such single points on r²SCAN+rVV10's structures, and not those methods' own minima or saddles. RPBE has no dispersion term, so can put a state that dispersion binds, as it does a large adsorbed molecule, far too high.", "search": "Paths were searched with the potential PET-MAD (PET-MAD-S 1.6, learned from r²SCAN without spin), with D3(BJ) added. From 2 choices of reacting atoms it relaxed 80 poses with the bonds half made, tried to climb from 14 of them to saddles, and drove the bonds from 10 other starts, and found 10 paths, repeats included. 2 of the lowest paths were then tried in DFT. The record gives one that runs downhill from the gas if there is one, and otherwise the lowest, preferring those without side reactions. A lower path, or another reaction altogether, may exist. Any barrier between the gas and the path's start wasn't searched for in DFT. Beside those counts, a second search from 32 new starts, with another learned potential, offered DFT no further path. The lowest product was sought from poses of the whole gas, and then by 380 relaxations in another learned potential, with the fragments set down at random sites or as in like cases' products. DFT relaxed 3 of the forms that those searches gave. The times that are listed leave out those searches' runs on the potentials.", "zero_point_terms": "They are harmonic, from the vibrations of 4 atoms at and around the reacting bonds, with all the others held.", "warnings": "The optimiser's points go through the program's interface for dynamics, which can warn of a trajectory's energy whenever the search jumps to an unrelated structure. A real change of electronic state at a given structure shows against its single point, and is then listed as a doubt."}, "known_errors": ["This sort of step hasn't been checked against measurements. Where 17 saddles from the same search were set against experiments, mostly for small molecules on silicon and metals, r²SCAN+rVV10's energy from the gas was off by 0.38 eV on average (70% of their mean size), and too low in 16. In a related check of 14 measured bonds of H, O, Cl and I atoms to metals, r²SCAN+rVV10 overbound by a mean 12% (28% in the four with a halogen), where RPBE erred by 5%.", "In a random 44 steps with a whole barrier, a harder search from another seed moved that by a mean 0.04 eV (3%), and lowered no highest saddle by over 0.05 eV, but in two it found only a barrier 0.3 or 0.5 eV (5 or 48%) higher. Of eight with a partial or stray path, it lowered one by 1.05 eV (75% of those barriers' mean). Of 11 with no barrier, it gave a saddle in one. ", "Energies are electronic ones, extrapolated to no smearing, with no zero-point, thermal or entropy terms and no spin–orbit coupling. They hold for this slab and coverage, and the slab's size wasn't varied for this case."], "reacting_bonds": {"mechanism_searched": "One H–F bond parts. The halves were drawn towards open atoms of the surface, but are free to end anywhere, or to part further.", "site_and_mechanism": "with F drawn to Ta and H to Ta", "bonds_to_break": ["F65–H66"], "pairs_that_the_search_drew_together": ["Ta49–F65", "Ta54–H66"]}, "outcome": "No barrier was found along this path. DFT followed it downhill to the reacted state. It starts 0.42 eV below the reactants apart, with the gas's nearest atom 2.3 Å from one of the surface's. That took a rough scan of the bonds' lengths out of a shallow minimum, which rose by no more than 0.01 eV.", "values": [{"quantity": "barrier from the path's start to its end", "definition": "No saddle was found, in r²SCAN+rVV10. The other methods didn't test that.", "eV": {"r²SCAN+rVV10": 0.0}}, {"quantity": "adsorption energy", "definition": "The energy of the path's start less that of the reactants apart. It's negative where the gas binds, before it reacts. Only places near the reacting sites were searched.", "eV": {"r²SCAN+rVV10": -0.42, "rev-vdW-DF2": -0.3, "RPBE": -0.04}, "agreement": "The slab's 2 methods with dispersion agree on the sign, and span 0.12 eV, or 29% of r²SCAN+rVV10's value. RPBE, without dispersion, has the same sign as r²SCAN+rVV10.", "zero_point_term_to_add_eV": {"r²SCAN+rVV10": 0.0}}, {"quantity": "reaction energy", "definition": "The energy of the path's end less that of the reactants apart. It's negative where the step releases energy. The product is the minimum in which this path ends, and may not be the lowest.", "eV": {"r²SCAN+rVV10": -3.31, "rev-vdW-DF2": -2.82, "RPBE": -2.36}, "agreement": "The slab's 2 methods with dispersion agree on the sign, and span 0.49 eV, or 15% of r²SCAN+rVV10's value. RPBE, without dispersion, has the same sign as r²SCAN+rVV10.", "zero_point_term_to_add_eV": {"r²SCAN+rVV10": -0.02}}], "notes": ["A separate search over sites and conformers found no product of this equation alone that lies more than 0.05 eV below this path's."], "states": {"about": "All of these are r²SCAN+rVV10's, unless a key names another method. An atom's number is its place in the cell, and a bonded neighbour is any atom within about 1.3 times the sum of the covalent radii, which at a saddle can be a mere contact. Energies count from the surface before the step, with any arriving gas far away. Stiff vibrations are the harmonic ones above 1300 cm⁻¹, of the atoms around the reacting bonds alone. Where a molecule has no bound empty level, its LUMO is a state of its box. A d band's centre is taken from 10 eV below the Fermi level to 5 eV above. The dipole is the whole cell's, and is positive where its positive end is on top.", "in_order": [{"state": "the surface before the step", "is": "a minimum", "bonded_neighbours_Å": {"Ta49": "10 Ta at 2.78 to 3.29", "Ta54": "10 Ta at 2.78 to 3.29"}, "bader_charges_e": {"Ta49": -0.13, "Ta54": -0.13}, "work_function_eV": 4.98, "d_band_centres_from_the_fermi_level_eV": {"Ta49": 0.65, "Ta54": 0.65}, "dipole_e_Å": 0.04}, {"state": "the arriving gas", "is": "a molecule of HF", "lengths_Å": {"F65–H66": 0.92}, "stiff_vibrations_per_cm": [4095], "bonded_neighbours_Å": {"F65": "H66 0.92", "H66": "F65 0.92"}, "bader_charges_e": {"F65": -0.72, "H66": 0.72}, "homo_lumo_gap_eV": {"r²SCAN+rVV10": 9.73}}, {"state": "the path's start", "is": "a minimum", "energy_eV": -0.42, "lengths_Å": {"F65–H66": 0.98, "Ta49–F65": 2.32, "Ta54–H66": 2.92}, "stiff_vibrations_per_cm": [2879], "bonded_neighbours_Å": {"Ta49": "F65 2.32, 10 Ta at 2.86 to 3.32", "Ta54": "10 Ta at 2.76 to 3.32", "F65": "H66 0.98, Ta49 2.32", "H66": "F65 0.98"}, "bader_charges_e": {"Ta49": 0.14, "Ta54": -0.19, "F65": -0.79, "H66": 0.61, "sum over the atoms from the gas": -0.17}, "work_function_eV": 4.92, "dipole_e_Å": 0.08}, {"state": "the path's end", "is": "a minimum", "energy_eV": -3.31, "lengths_Å": {"F65–H66": 3.56, "Ta49–F65": 2.22, "Ta54–H66": 2.05}, "bonded_neighbours_Å": {"Ta49": "H66 2.03, F65 2.22, 10 Ta at 2.83 to 3.32", "Ta54": "H66 2.05, 10 Ta at 2.78 to 3.36", "F65": "Ta49 2.22, Ta64 2.23, Ta61 2.24", "H66": "Ta53 2.00, Ta49 2.03, Ta54 2.05"}, "bader_charges_e": {"Ta49": 0.37, "Ta54": 0.09, "F65": -0.8, "H66": -0.61, "sum over the atoms from the gas": -1.41}, "work_function_eV": 4.86, "dipole_e_Å": 0.12, "other_bonds_since_the_reactants": "Ta49–H66, Ta53–H66, Ta61–F65 and Ta64–F65 formed"}]}, "structures": {"about": "Positions in Å of the reacting groups and the atoms that hold them, with the vacuum along +z. The minima and saddles are r²SCAN+rVV10's. The slab is periodic in its plane, so two bonded atoms may be printed a cell apart.", "the path's start": "Ta49 3.79 5.36 13.03; Ta53 6.66 5.39 12.87; Ta54 5.70 8.07 12.88; Ta61 0.94 5.37 12.87; Ta64 1.91 2.70 12.87; F65 4.02 5.70 15.31; H66 4.56 6.46 15.03", "the path's end": "Ta49 3.80 5.42 12.98; Ta53 6.66 5.35 12.88; Ta54 5.68 8.02 12.92; Ta61 0.86 5.44 12.89; Ta64 1.89 2.70 12.94; F65 2.31 4.44 14.29; H66 5.31 6.32 14.00"}, "run_times": ["search for the step's paths with the learned potential PET-MAD and D3(BJ) (66 atoms): 338 s on 16 vCPUs (AMD EPYC).", "starts for a second search with the learned potential PET-MAD and D3(BJ) (66 atoms): 136 s on 8 vCPUs (Intel Xeon).", "searches for saddles and their ends with a learned potential, and not DFT (66 atoms): 46 s on one shared H100.", "r²SCAN+rVV10 relaxation, with the learned potential PET-MAD choosing the steps, 5 runs (64 to 66 atoms): 400 to 1,074 s each on 16 vCPUs (AMD EPYC 9755, Intel Xeon, Intel Xeon 6975P-C).", "r²SCAN+rVV10 single point, with a search for lower electronic states, 7 runs (64 to 66 atoms): 1,029 to 4,841 s each on 16 vCPUs (AMD EPYC, AMD EPYC 9755, Intel Xeon, Intel Xeon 6975P-C).", "r²SCAN+rVV10 relaxation of a molecule in the DFT code, with the learned potential PET-MAD choosing the steps (2 atoms): 11 s on 8 vCPUs (AMD EPYC).", "r²SCAN+rVV10 single point of a molecule in the DFT code, with a search for lower electronic states (2 atoms): 17 s on 8 vCPUs (AMD EPYC).", "r²SCAN+rVV10 search for saddles and their ends in the DFT code, with the learned potential PET-MAD choosing the steps (66 atoms): 4,962 s on 16 vCPUs (AMD EPYC).", "rev-vdW-DF2 single point of a molecule in the DFT code, with a search for lower electronic states (2 atoms): 9 s on 8 vCPUs (AMD EPYC).", "RPBE single point of a molecule in the DFT code, with a search for lower electronic states (2 atoms): 6 s on 8 vCPUs (AMD EPYC).", "rev-vdW-DF2 single point, with a search for lower electronic states (64 atoms): 987 s on 16 vCPUs (Intel Xeon).", "RPBE single point, with a search for lower electronic states (64 atoms): 1,185 s on 16 vCPUs (Intel Xeon).", "rev-vdW-DF2 single points on 2 structures in the DFT code, with a search for lower electronic states (66 atoms): 5,953 s on 16 vCPUs (Intel Xeon).", "RPBE single points on 2 structures in the DFT code, with a search for lower electronic states (66 atoms): 3,406 s on 16 vCPUs (Intel Xeon).", "r²SCAN+rVV10 force constants by finite differences in the DFT code, 3 runs (64 to 66 atoms): 1,952 to 3,195 s each on 16 vCPUs (AMD EPYC, Intel Xeon).", "r²SCAN+rVV10 force constants by finite differences in the DFT code (2 atoms): 25 s on 8 vCPUs (AMD EPYC)."]}